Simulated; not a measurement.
{"series": "Te on Si's site in Si, at each charge, as a scatterer of heat", "what_changes": "the charge", "about": "These values are gathered from the members' own records, and the series may have further members that aren't given here. A pair of members is compared in the methods that have both. The methods disagree on it if two put it in opposite orders, each by more than any stated margin, and it's otherwise too close to tell if one is within that margin. Signs are counted likewise. A percentage is null where the mean size is within the margin. Agreement between methods doesn't show that they're right.", "quantities": [{"quantity": "the thermal resistivity that 1e20 defects per cm³ add at 300 K, in m K/kW", "methods_and_checks": ["Each value is from VASP's force constants in that method, our T-matrix for one defect, and phono3py's Boltzmann equation, with our own sum over the three lowest branches. HSE06 and PBEsol take part of their force constants from r²SCAN, so the three aren't independent. Scattering by free carriers is left out, and for dopants that give them the measured added resistivity is typically four times r²SCAN's. For other impurities r²SCAN's is typically off by a factor of 1.6, either way. Both missed our pass mark of 1.5. Defects nearly always lower the conductivity, so the tally of signs says little here."], "members": [{"member": "a charge of +2", "r²SCAN": 9.13, "HSE06": 8.81, "PBEsol": 10.1}, {"member": "a charge of +1", "r²SCAN": 11.1, "HSE06": 10.6, "PBEsol": 12.0}, {"member": "a charge of 0", "note": "It's rough in every method, for a reason that its own record gives.", "r²SCAN": 12.1, "HSE06": 11.7, "PBEsol": 13.4}], "agreement": {"all methods": {"on_each_member's_sign": {"agree": 3, "disagree": 0}, "on_each_pair's_order": {"agree": 3, "disagree": 0}}, "HSE06 against r²SCAN": {"on_each_member's_sign": {"agree": 3, "disagree": 0}, "on_each_pair's_order": {"agree": 3, "disagree": 0}, "mean_difference": -0.407, "mean_absolute_difference_as_percent_of_the_mean_size": 3.8, "mean_absolute_difference_in_changes_between_members_as_percent_of_their_mean_size": 6.1}, "PBEsol against r²SCAN": {"on_each_member's_sign": {"agree": 3, "disagree": 0}, "on_each_pair's_order": {"agree": 3, "disagree": 0}, "mean_difference": 1.06, "mean_absolute_difference_as_percent_of_the_mean_size": 9.8, "mean_absolute_difference_in_changes_between_members_as_percent_of_their_mean_size": 13.5}}}, {"quantity": "the fall in the conductivity, as a mean over directions, at 300 K with 1e20 defects per cm³, in per cent", "methods_and_checks": ["Each value is from VASP's force constants in that method, our T-matrix for one defect, and phono3py's Boltzmann equation, with our own sum over the three lowest branches. HSE06 and PBEsol take part of their force constants from r²SCAN, so the three aren't independent. Scattering by free carriers is left out, and for dopants that give them the measured added resistivity is typically four times r²SCAN's. For other impurities r²SCAN's is typically off by a factor of 1.6, either way. Both missed our pass mark of 1.5. Defects nearly always lower the conductivity, so the tally of signs says little here."], "members": [{"member": "a charge of +2", "r²SCAN": 59.2, "HSE06": 59.6, "PBEsol": 56.2}, {"member": "a charge of +1", "r²SCAN": 63.8, "HSE06": 64.1, "PBEsol": 60.5}, {"member": "a charge of 0", "note": "It's rough in every method, for a reason that its own record gives.", "r²SCAN": 65.8, "HSE06": 66.3, "PBEsol": 63.0}], "agreement": {"margin": 1.0, "all methods": {"on_each_member's_sign": {"agree": 3, "disagree": 0}, "on_each_pair's_order": {"agree": 3, "disagree": 0}}, "HSE06 against r²SCAN": {"on_each_member's_sign": {"agree": 3, "disagree": 0}, "on_each_pair's_order": {"agree": 3, "disagree": 0}, "mean_difference": 0.4, "mean_absolute_difference_as_percent_of_the_mean_size": 0.6, "mean_absolute_difference_in_changes_between_members_as_percent_of_their_mean_size": 3.0}, "PBEsol against r²SCAN": {"on_each_member's_sign": {"agree": 3, "disagree": 0}, "on_each_pair's_order": {"agree": 3, "disagree": 0}, "mean_difference": -3.03, "mean_absolute_difference_as_percent_of_the_mean_size": 4.8, "mean_absolute_difference_in_changes_between_members_as_percent_of_their_mean_size": 7.6}}}, {"quantity": "the guest's mean stiffness against being moved alone, as a change in per cent from that of the atom that it replaces", "methods_and_checks": ["Each value is from VASP's force constants in that method, our T-matrix for one defect, and phono3py's Boltzmann equation, with our own sum over the three lowest branches. HSE06 and PBEsol take part of their force constants from r²SCAN, so the three aren't independent. Scattering by free carriers is left out, and for dopants that give them the measured added resistivity is typically four times r²SCAN's. For other impurities r²SCAN's is typically off by a factor of 1.6, either way. Both missed our pass mark of 1.5."], "members": [{"member": "a charge of +2", "r²SCAN": -30.0, "HSE06": -28.0, "PBEsol": -31.0}, {"member": "a charge of +1", "r²SCAN": -38.0, "HSE06": -36.0, "PBEsol": -37.0}, {"member": "a charge of 0", "note": "It's rough in every method, for a reason that its own record gives.", "r²SCAN": -41.0, "HSE06": -39.0, "PBEsol": -40.0}], "agreement": {"margin": 2.0, "all methods": {"on_each_member's_sign": {"agree": 3, "disagree": 0}, "on_each_pair's_order": {"agree": 3, "disagree": 0}}, "HSE06 against r²SCAN": {"on_each_member's_sign": {"agree": 3, "disagree": 0}, "on_each_pair's_order": {"agree": 3, "disagree": 0}, "mean_difference": 2.0, "mean_absolute_difference_as_percent_of_the_mean_size": 5.5, "mean_absolute_difference_in_changes_between_members_as_percent_of_their_mean_size": 0.0}, "PBEsol against r²SCAN": {"on_each_member's_sign": {"agree": 3, "disagree": 0}, "on_each_pair's_order": {"agree": 3, "disagree": 0}, "mean_difference": 0.333, "mean_absolute_difference_as_percent_of_the_mean_size": 2.8, "mean_absolute_difference_in_changes_between_members_as_percent_of_their_mean_size": 18.2}}}]}